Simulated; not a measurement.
{"formula": "BaBi2B4O10", "space_group": "P2_1/c", "property": "electric field gradients and quadrupole couplings", "method": {"name": "r²SCAN", "program": "dft", "known_error": "In our tests on 74 crystals, 83 quadrupole couplings of various elements lay typically 10% from the measured ones, and within 25% four times in five, though small ones can be far off."}, "notes": ["The gradients are for atoms at rest. Vzz is the tensor's principal value of largest size. A coupling is the size of eQVzz/h, for the isotope's tabulated quadrupole moment Q (Stone, IAEA, INDC(NDS)-0833, 2021, and for Bi arXiv:2503.19488). A site's number counts its element's sites in the structure's order. The gradients are calculated with harder PAW data than usual, which can change the gradients at elements other than Bi by about a tenth.", "Spin–orbit coupling is left out, which can move the gradients at and beside Bi. In our tests it moved some heavy elements' by next to nothing, and Bi's in Bi₂Se₃ by over half.", "The remaining notes are on the crystal's structure and ground state.", "With spin–orbit coupling a gap in r²SCAN is usually too narrow, so it needn't be nearer the real one than the gap without."], "caution": "Some of these results are doubtful; see the notes after them.", "values": {"sites": {"Ba": {"Vzz_1e21_V_per_m2": 5.81, "asymmetry": 0.97, "isotope": "137Ba", "quadrupole_coupling_size_MHz": 33.2, "highest_NQR_line_MHz": 19.0}, "Bi1": {"Vzz_1e21_V_per_m2": -39.9, "asymmetry": 0.45, "Vzz_axis": "at 15° to its shortest bond (to O)", "isotope": "209Bi", "quadrupole_coupling_size_MHz": 407, "highest_NQR_line_MHz": 66.8}, "Bi2": {"Vzz_1e21_V_per_m2": -51.9, "asymmetry": 0.28, "Vzz_axis": "at 38° to its shortest bond (to O)", "isotope": "209Bi", "quadrupole_coupling_size_MHz": 530, "highest_NQR_line_MHz": 87.7}, "B1": {"Vzz_1e21_V_per_m2": 3.14, "asymmetry": 0.18, "isotope": "11B", "quadrupole_coupling_size_MHz": 3.08, "highest_NQR_line_MHz": 1.55}, "B2": {"Vzz_1e21_V_per_m2": -0.42, "asymmetry": 0.81, "isotope": "11B", "quadrupole_coupling_size_MHz": 0.416, "highest_NQR_line_MHz": 0.23}, "B3": {"Vzz_1e21_V_per_m2": 0.52, "asymmetry": 0.73, "isotope": "11B", "quadrupole_coupling_size_MHz": 0.509, "highest_NQR_line_MHz": 0.276}, "B4": {"Vzz_1e21_V_per_m2": 0.68, "asymmetry": 0.08, "isotope": "11B", "quadrupole_coupling_size_MHz": 0.668, "highest_NQR_line_MHz": 0.334}, "O1": {"Vzz_1e21_V_per_m2": 4.97, "asymmetry": 0.84, "isotope": "17O", "quadrupole_coupling_size_MHz": 3.08, "highest_NQR_line_MHz": 0.836}, "O2": {"Vzz_1e21_V_per_m2": 8.75, "asymmetry": 0.85, "isotope": "17O", "quadrupole_coupling_size_MHz": 5.42, "highest_NQR_line_MHz": 1.47}, "O3": {"Vzz_1e21_V_per_m2": 8.43, "asymmetry": 0.62, "isotope": "17O", "quadrupole_coupling_size_MHz": 5.22, "highest_NQR_line_MHz": 1.47}, "O4": {"Vzz_1e21_V_per_m2": 8.24, "asymmetry": 0.71, "isotope": "17O", "quadrupole_coupling_size_MHz": 5.1, "highest_NQR_line_MHz": 1.41}, "O5": {"Vzz_1e21_V_per_m2": -6.23, "asymmetry": 0.57, "isotope": "17O", "quadrupole_coupling_size_MHz": 3.85, "highest_NQR_line_MHz": 1.09}, "O6": {"Vzz_1e21_V_per_m2": -7.55, "asymmetry": 0.77, "isotope": "17O", "quadrupole_coupling_size_MHz": 4.67, "highest_NQR_line_MHz": 1.28}, "O7": {"Vzz_1e21_V_per_m2": -7.07, "asymmetry": 0.98, "isotope": "17O", "quadrupole_coupling_size_MHz": 4.38, "highest_NQR_line_MHz": 1.16}, "O8": {"Vzz_1e21_V_per_m2": 8.47, "asymmetry": 0.61, "isotope": "17O", "quadrupole_coupling_size_MHz": 5.24, "highest_NQR_line_MHz": 1.48}, "O9": {"Vzz_1e21_V_per_m2": 8.13, "asymmetry": 0.63, "isotope": "17O", "quadrupole_coupling_size_MHz": 5.03, "highest_NQR_line_MHz": 1.41}, "O10": {"Vzz_1e21_V_per_m2": -5.73, "asymmetry": 0.84, "isotope": "17O", "quadrupole_coupling_size_MHz": 3.55, "highest_NQR_line_MHz": 0.963}}}, "structure": {"cell": {"a": 10.173, "b": 6.392, "c": 12.491, "beta": 102.99}, "sites": [["Ba", "4e", 0.1276, 0.0936, 0.3765], ["Bi", "4e", 0.273, 0.6493, 0.6283], ["Bi", "4e", 0.4834, 0.178, 0.6169], ["B", "4e", 0.0063, 0.1094, 0.1048], ["B", "4e", 0.1971, 0.1292, 0.659], ["B", "4e", 0.2166, 0.5842, 0.3276], ["B", "4e", 0.3879, 0.2049, 0.8297], ["O", "4e", 0.0556, 0.5818, 0.6374], ["O", "4e", 0.0889, 0.2353, 0.5766], ["O", "4e", 0.1264, 0.6641, 0.3996], ["O", "4e", 0.1323, 0.0083, 0.73], ["O", "4e", 0.2733, 0.5024, 0.0966], ["O", "4e", 0.2874, 0.7272, 0.7982], ["O", "4e", 0.2889, 0.2124, 0.2257], ["O", "4e", 0.313, 0.0653, 0.8885], ["O", "4e", 0.4385, 0.124, 0.4054], ["O", "4e", 0.4959, 0.0965, 0.7901]], "relaxed_in": "r²SCAN", "starting_structure": "a calculated one from the Materials Project"}, "ground_state": {"method": "r²SCAN", "program": "dft", "energy_above_hull_meV_per_atom": 0, "magnetic_order": "none"}, "notes_on_the_results": {"notes": ["By Löwdin's projections, Bi1's p orbital along the axis of Vzz holds 0.59 electrons, and the two across it 0.49 each on average; Bi2's p orbital along the axis of Vzz holds 0.64 electrons, and the two across it 0.48 each on average. These counts move charge from anions to cations, so they compare only between sites with like neighbours, and to about 0.03 electron. In our tests an imbalance of under 0.2 electron followed the gradient poorly.", "Where the asymmetry is near 1, Vzz's sign and axis say little.", "The remaining notes are on the crystal's structure and ground state.", "The ground state's band edges weren't searched for again with spin–orbit coupling, so its gap with that may be too wide.", "Without spin–orbit coupling, a wide gap in r²SCAN of an oxide of Bi is typically within about 10% of the measured edge of absorption."]}, "run_times": {"this_property": ["r²SCAN single point with electric field gradients (68 atoms, 48 k-points, 800 eV cutoff): 73 s on 16 vCPUs (AMD EPYC).", "r²SCAN single point (68 atoms, 48 k-points): 41 s on 16 vCPUs (AMD EPYC).", "Together these used 30 vCPU-minutes."]}}